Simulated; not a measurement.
{"series": "on bare Al(111): SiH₃L dissociates at its bond to L", "what_changes": "the ligand L", "about": "These values are gathered from the members' own records, and the series may have further members that aren't given here. A pair of members is compared in the methods that have both. The methods disagree on it if two put it in opposite orders, each by more than any stated margin, and it's otherwise too close to tell if one is within that margin. Signs are counted likewise. A percentage is null where the mean size is within the margin. Agreement between methods doesn't show that they're right.", "quantities": [{"quantity": "the adsorption energy, in eV", "methods_and_checks": ["Plane-wave PAW DFT on slabs in the DFT code, with no zero-point terms. A learned potential proposed the structures, r²SCAN+rVV10 converged them, and any other method is a single point on those. This sort of step missed our check against measurements. Against 10 barriers from the gas to the dissociation of H₂, CH₄ and NH₃ on elemental metals, derived from experiments, r²SCAN+rVV10 was off by 0.34 eV on average (55% of their mean size), and too low in 9. Of 24 differences over 0.3 eV between those cases, r²SCAN+rVV10 had the right sign in 24, and was off by 0.26 eV (35%) on average. Most of the references are for a rigid face, where ours relaxes. That of H₂ on Ru is on the way in from the gas, where ours is a later saddle. No precursor was checked. RPBE has no dispersion term, so can put a state that dispersion binds, as it does a large adsorbed molecule, far too high. The methods' agreement is therefore also counted without it."], "members": [{"member": "NiPr₂", "note": "Its own record lists a doubt.", "r²SCAN+rVV10": -0.52, "rev-vdW-DF2": -0.54, "RPBE": 0.18}, {"member": "SiH₃", "note": "Its own record lists a doubt.", "r²SCAN+rVV10": -0.29, "rev-vdW-DF2": -0.31, "RPBE": 0.14}], "agreement": {"margin": 0.03, "all methods but RPBE": {"on_each_member's_sign": {"agree": 2, "disagree": 0}, "on_each_pair's_order": {"agree": 1, "disagree": 0}}, "all methods": {"on_each_member's_sign": {"agree": 0, "disagree": 2}, "on_each_pair's_order": {"agree": 0, "disagree": 1}}, "rev-vdW-DF2 against r²SCAN+rVV10": {"on_each_member's_sign": {"agree": 2, "disagree": 0}, "on_each_pair's_order": {"agree": 1, "disagree": 0}, "mean_difference": -0.02, "mean_absolute_difference_as_percent_of_the_mean_size": 4.9, "mean_absolute_difference_in_changes_between_members_as_percent_of_their_mean_size": 0.0}, "RPBE against r²SCAN+rVV10": {"on_each_member's_sign": {"agree": 0, "disagree": 2}, "on_each_pair's_order": {"agree": 0, "disagree": 1}, "mean_difference": 0.565, "mean_absolute_difference_as_percent_of_the_mean_size": 139.5, "mean_absolute_difference_in_changes_between_members_as_percent_of_their_mean_size": 117.4}}}, {"quantity": "the reaction energy, in eV", "methods_and_checks": ["Plane-wave PAW DFT on slabs in the DFT code, with no zero-point terms. A learned potential proposed the structures, r²SCAN+rVV10 converged them, and any other method is a single point on those. This sort of step missed our check against measurements. Against 10 barriers from the gas to the dissociation of H₂, CH₄ and NH₃ on elemental metals, derived from experiments, r²SCAN+rVV10 was off by 0.34 eV on average (55% of their mean size), and too low in 9. Of 24 differences over 0.3 eV between those cases, r²SCAN+rVV10 had the right sign in 24, and was off by 0.26 eV (35%) on average. Most of the references are for a rigid face, where ours relaxes. That of H₂ on Ru is on the way in from the gas, where ours is a later saddle. No precursor was checked. RPBE has no dispersion term, so can put a state that dispersion binds, as it does a large adsorbed molecule, far too high. The methods' agreement is therefore also counted without it."], "members": [{"member": "NiPr₂", "note": "Its own record lists a doubt.", "r²SCAN+rVV10": -0.34, "rev-vdW-DF2": -0.58, "RPBE": 0.59}, {"member": "SiH₃", "note": "Its own record lists a doubt.", "r²SCAN+rVV10": -0.35, "rev-vdW-DF2": -0.42, "RPBE": 0.24}], "agreement": {"margin": 0.03, "all methods but RPBE": {"on_each_member's_sign": {"agree": 2, "disagree": 0}, "on_each_pair's_order": {"agree": 0, "disagree": 0, "too_close_to_tell": 1}}, "all methods": {"on_each_member's_sign": {"agree": 0, "disagree": 2}, "on_each_pair's_order": {"agree": 0, "disagree": 1}}, "rev-vdW-DF2 against r²SCAN+rVV10": {"on_each_member's_sign": {"agree": 2, "disagree": 0}, "on_each_pair's_order": {"agree": 0, "disagree": 0, "too_close_to_tell": 1}, "mean_difference": -0.155, "mean_absolute_difference_as_percent_of_the_mean_size": 44.9, "mean_absolute_difference_in_changes_between_members_as_percent_of_their_mean_size": null}, "RPBE against r²SCAN+rVV10": {"on_each_member's_sign": {"agree": 0, "disagree": 2}, "on_each_pair's_order": {"agree": 0, "disagree": 0, "too_close_to_tell": 1}, "mean_difference": 0.76, "mean_absolute_difference_as_percent_of_the_mean_size": 220.3, "mean_absolute_difference_in_changes_between_members_as_percent_of_their_mean_size": null}}}]}